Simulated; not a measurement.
{"material": "amorphous Ta₇₉Cu₁₅Ti₆", "nominal_atomic_percent": {"Cu": 15.0, "Ta": 79.0, "Ti": 6.0}, "how_its_cells_were_made": "The learned potential PET-MAD-S 1.6 cooled 6 melts of about 100 atoms (starting temperature 2600 to 3000 K) at 20 to 68 K/ps, with its pressure corrected to DFT's, to 45% of their starting temperature, and then to 300 K in a few ps. VASP, in r²SCAN at one k-point, without spin, then relaxed each glass's atoms and volume at 0 K. So fast a quench leaves more disorder than a real glass has, and the composition may really crystallise or unmix.", "cell": "Number 2 of 5. One cell's values scatter about the glass's.", "atoms_in_the_cell": {"Cu": 15, "Ta": 79, "Ti": 6}, "structure": {"method": "A learned potential's quench, relaxed in r²SCAN by VASP.", "cubic_cell_side_angstrom": 12.05, "positions_angstrom": {"Cu": [[6.64, 11.68, 8.13], [7.05, 2.72, 5.45], [9.3, 9.02, 5.93], [7.29, 5.5, 1.82], [8.08, 4.89, 5.31], [5.65, 1.54, 3.41], [11.92, 12.05, 0.65], [8.79, 5.61, 11.16], [6.7, 0.06, 10.7], [10.17, 10.85, 7.44], [0.08, 4.28, 0.2], [7.78, 7.53, 5.0], [6.06, 9.94, 9.81], [9.82, 5.04, 1.17], [2.25, 4.48, 7.78]], "Ta": [[3.72, 8.97, 1.36], [7.02, 1.05, 1.08], [1.1, 10.79, 4.72], [8.89, 3.52, 7.46], [7.28, 4.61, 9.38], [7.96, 3.38, 0.04], [11.53, 10.31, 2.54], [9.39, 11.85, 1.97], [2.95, 2.08, 6.99], [3.08, 7.22, 8.15], [3.99, 1.39, 1.33], [0.92, 6.19, 4.15], [2.82, 11.27, 6.77], [5.69, 7.26, 8.94], [2.81, 2.57, 9.84], [11.1, 6.7, 11.48], [7.92, 1.79, 9.44], [7.61, 10.25, 0.36], [0.31, 0.87, 6.25], [8.96, 9.27, 3.06], [7.53, 9.22, 7.69], [10.3, 8.45, 8.47], [11.44, 8.42, 4.9], [5.88, 10.96, 2.53], [8.75, 10.78, 9.67], [9.61, 0.64, 11.34], [9.36, 6.17, 3.51], [4.49, 3.16, 4.98], [2.93, 4.4, 3.0], [11.89, 1.04, 3.4], [0.5, 9.84, 7.49], [5.57, 3.58, 1.76], [5.79, 8.36, 11.8], [0.2, 1.94, 10.79], [1.4, 2.38, 1.64], [4.24, 4.81, 9.4], [0.7, 8.04, 9.79], [5.27, 0.35, 5.84], [4.35, 0.21, 9.07], [10.43, 2.36, 1.22], [6.02, 5.55, 11.45], [8.34, 0.71, 6.73], [5.43, 2.6, 11.0], [2.32, 8.35, 5.81], [4.03, 10.04, 4.32], [5.35, 7.63, 5.89], [8.2, 6.53, 7.39], [6.25, 8.19, 2.89], [8.18, 7.91, 10.2], [4.75, 11.11, 11.92], [7.94, 0.64, 4.09], [2.83, 1.06, 4.26], [5.69, 2.47, 7.95], [10.74, 5.11, 5.85], [1.37, 0.41, 8.74], [8.25, 3.37, 3.02], [6.95, 10.22, 5.06], [1.1, 9.31, 0.23], [5.79, 4.99, 6.94], [8.5, 7.49, 0.94], [10.25, 9.49, 11.96], [0.58, 6.54, 7.19], [1.11, 3.4, 5.08], [11.97, 3.31, 7.86], [2.27, 0.19, 11.4], [4.61, 6.23, 1.42], [10.18, 3.47, 10.3], [2.9, 9.83, 9.73], [5.82, 5.46, 4.05], [2.22, 11.42, 2.08], [3.63, 7.15, 3.64], [11.55, 4.22, 2.93], [10.44, 5.74, 8.87], [1.65, 6.39, 1.18], [1.58, 8.72, 3.04], [11.24, 7.5, 2.09], [10.23, 11.26, 4.92], [3.26, 7.1, 10.99], [4.86, 9.78, 7.39]], "Ti": [[11.82, 10.89, 10.14], [10.13, 2.5, 5.11], [3.19, 5.48, 5.77], [1.16, 5.13, 10.01], [3.11, 4.19, 0.02], [10.5, 1.02, 8.59]]}}, "density": {"method": "The volume that VASP's r²SCAN gave after the learned potential's quench.", "known_error": "Against 31 measured amorphous metals it was 3% high on average, and its root-mean-square error in a change was 9%.", "g_per_cm3": 14.7}, "resistivity": {"method": "Calculated by the Kubo–Greenwood formula, in r²SCAN without spin, by our plane-wave PAW DFT code, at 500 eV on a shifted 3×3×3 mesh. The formula's delta function is broadened to a half-width of 0.1 eV at 1/e of its height. The conductivity is averaged over the axes. The structure is VASP's relaxed one, with no thermal motion, so the temperature enters only by the Fermi function. Spin–orbit coupling, localisation beyond the cell, and a real sample's impurities, voids and surfaces are left out.", "known_error": "It narrowly missed our bar on 93 measured amorphous metals with under 40% of Mn, Fe and Co. It was about 10% low on average, and the root-mean-square error of the logarithm was 26% (32% among films), against 53% for one constant. By a split made afterwards, the 71 that are based on transition metals give 21% against 28%, with 83% of clearly different pairs in the right order, where our bar is 85%. All ten that measure over 300 µΩ cm came out at 0.4 to 0.7 of that. Only one of the 93 held nitrogen, and none was a boride or phosphide of an early transition metal.", "cautions": ["Some of these results are doubtful; see the notes after them."], "at_300_k_microohm_cm": 152.0, "at_other_broadenings_microohm_cm": {"0.05 eV": 150.0, "0.2 eV": 149.0, "0.4 eV": 143.0}, "notes_on_the_results": {"cautions": ["In this cell, Bragg reflections are stronger than in most of our glasses, and such partial order can lower the resistivity.", "Among the checked alloys that were calculated at 100 to 200 µΩ cm, one constant did as well as this method (22%), so a small difference from another such alloy may not be real."]}}, "density_of_states": {"method": "Our sums over the same levels, in r²SCAN without spin, by our plane-wave PAW DFT code, each broadened by exp(−x²/s²) with s = 0.15 eV, and counting both spins.", "known_error": "It wasn't checked against measurements. A measured Sommerfeld coefficient is larger than the bare one, by the electrons' coupling to vibrations and spins.", "at_the_fermi_level_per_ev_and_atom": 0.83}, "run_times": ["r²SCAN ground state and Kubo–Greenwood sums in our DFT code (100 atoms): 422 s on 16 vCPUs (AMD EPYC)."]}